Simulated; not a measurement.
{"formula": "CuI", "space_group": "P6_3mc", "property": "electric field gradients and quadrupole couplings", "method": {"name": "r²SCAN+rVV10", "program": "dft", "known_error": "In our tests on 74 crystals, 83 quadrupole couplings of various elements lay typically 10% from the measured ones, and within 25% four times in five, though small ones can be far off."}, "notes": ["The gradients are for atoms at rest. Vzz is the tensor's principal value of largest size. A coupling is the size of eQVzz/h, for the isotope's tabulated quadrupole moment Q (Stone, IAEA, INDC(NDS)-0833, 2021).", "Spin–orbit coupling is left out, which can move the gradients at and beside I. In our tests it moved some heavy elements' by next to nothing, and Bi's in Bi₂Se₃ by over half.", "The remaining notes are on the crystal's structure and ground state.", "r²SCAN binds monovalent Cu in halides too weakly against divalent Cu and the metal, by 0.3 to 0.5 eV for each Cu atom in our tests against measurement. So it makes the real CuCl, CuBr and CuI unstable, and halides with less Cu too stable.", "r²SCAN+rVV10 puts Cu's and Ag's filled d levels too high, so such a compound's gap is typically 1 to 2 eV too narrow, and can close.", "With spin–orbit coupling a gap in r²SCAN+rVV10 is usually too narrow, so it needn't be nearer the real one than the gap without."], "caution": "The crystal's structure or ground state is in some doubt; see the notes after the results.", "values": {"sites": {"Cu": {"Vzz_1e21_V_per_m2": -0.146, "asymmetry": 0.0, "Vzz_axis": "along c (towards a neighbouring I)", "isotope": "63Cu", "quadrupole_coupling_size_MHz": 0.777, "highest_NQR_line_MHz": 0.388}, "I": {"Vzz_1e21_V_per_m2": 1.87, "asymmetry": 0.0, "isotope": "127I", "quadrupole_coupling_size_MHz": 31.1, "highest_NQR_line_MHz": 9.32}}}, "structure": {"cell": {"a": 4.212, "c": 6.958}, "sites": [["Cu", "2b", "1/3", "2/3", 0], ["I", "2b", "1/3", "2/3", 0.3711]], "relaxed_in": "r²SCAN+rVV10", "starting_structure": "a calculated one from the Materials Project"}, "ground_state": {"method": "r²SCAN+rVV10", "program": "dft", "energy_above_hull_meV_per_atom": 28, "magnetic_order": "none"}, "notes_on_the_results": {"notes": ["By Löwdin's projections, Cu's d orbitals hold 9.92 electrons, and dxy + dx²−y² − (dxz + dyz)/2 − dz² is 0.00, with z along the axis of Vzz. These counts move charge from anions to cations, so they compare only between sites with like neighbours, and to about 0.03 electron. A positive imbalance makes Vzz more positive, but uneven p orbitals, which aren't counted, often outweigh it.", "The remaining notes are on the crystal's structure and ground state.", "Another structure of this formula, one from the Materials Project in space group P3m1, lies 14 meV per atom below the crystal."]}, "run_times": {"this_property": ["r²SCAN+rVV10 single point with electric field gradients (4 atoms, 486 k-points): 9 s on 4 vCPUs (AMD EPYC).", "r²SCAN+rVV10 single point (4 atoms, 486 k-points): 10 s on 4 vCPUs (AMD EPYC).", "Together these used 76 vCPU-seconds."]}}